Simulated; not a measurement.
{"formula": "SrSiO3", "space_group": "P2_12_12_1", "property": "refractive index and optical absorption", "method": {"name": "r²SCAN by independent particles, moved to HSE06's gap, without excitons, local fields, phonons or spin–orbit coupling", "program": "dft", "known_error": "In our tests on 54 crystals with direct gaps over 1.2 eV, it missed the refractive index measured below the gap by 3% on average, while Abbe numbers were about a quarter too high, and absorption near the edge was often only half the measured."}, "notes": ["The onsets share the error of HSE06's gap. In our tests on 19 crystals other than halides to which it gave over 6 eV, HSE06 missed the measured gap, mostly an edge of absorption, by 0.65 eV on average, and was usually too narrow.", "The remaining notes are on the crystal's structure and ground state.", "The gap in r²SCAN is typically 20 to 30% too narrow, by our tests."], "caution": "The crystal's structure or ground state is in some doubt; see the notes after the results.", "structure": {"cell": {"a": 4.415, "b": 5.367, "c": 11.998}, "sites": [["Sr", "4a", 0.2197, 0.1797, 0.3613], ["Si", "4a", 0.1724, 0.8109, 0.5759], ["O", "4a", 0.1947, 0.2812, 0.9521], ["O", "4a", 0.2342, 0.1035, 0.5886], ["O", "4a", 0.2519, 0.6266, 0.6761]], "relaxed_in": "r²SCAN", "starting_structure": "a calculated one from the Open Quantum Materials Database"}, "values": {"refractive_index_at_long_wavelengths": 1.64, "electronic_permittivity": 2.69, "refractive_index_at_589_nm": 1.65, "refractive_index_at_589_nm_by_polarisation": {"along a": 1.65, "along b": 1.65, "along c": 1.66}, "birefringence_at_long_wavelengths": 0.014, "birefringence_at_589_nm": 0.014, "abbe_number": 68, "onset_of_direct_absorption_at_1_per_μm_eV": 7.07, "onset_above_band_gap_eV": 0.59, "onset_of_direct_absorption_at_10_per_μm_eV": 7.93, "direct_absorption_at_589_nm_per_μm": 0, "efficiency_of_an_ideal_solar_cell_0.5_μm_thick_by_direct_absorption_percent": 0.0}, "measured": ["Measured on SrSiO3 (monoclinic): refractive index 1.637 (at 589 nm, larger of two listed indices).", "Measured on SrSiO3 (hexagonal Sr3Si3O9): refractive index 1.599 (single crystal, at 589 nm, in the basal plane).", "Measured on SrSiO3 (C2/c): refractive index 1.637 (at 589 nm, along c).", "Measured on SrSiO3 (amorphous): refractive index 1.633 (at 589 nm).", "Measured on SrSiO3 (C2/c): refractive index 1.599 (at 589 nm, in the basal plane).", "Measured on SrSiO3 (hexagonal Sr3Si3O9): refractive index 1.634 (single crystal, at 656.3 nm, along c).", "Measured on SrSiO3 (monoclinic): refractive index 1.599 (at 589 nm, smaller of two listed indices).", "Measured on SrSiO3 (hexagonal Sr3Si3O9): refractive index 1.596 (single crystal, at 656.3 nm, in the basal plane)."], "ground_state": {"method": "r²SCAN", "program": "dft", "energy_above_hull_meV_per_atom": 45, "magnetic_order": "none"}, "notes_on_the_results": {"notes": ["Every transition is moved up by 1.04 eV, which makes the least direct gap 6.61 eV, as in HSE06. The band gap in HSE06 is 6.48 eV, and without phonons nothing is absorbed between the two.", "The transition across r²SCAN's least direct gap, at Γ, is weak: its Kane energy 2|p|²/m is 0.47 eV, as a mean over polarisations (0.00 along a, 1.4 along b and 0.00 along c). The first transition at that point whose mean Kane energy is 1 eV or more lies 0.49 eV higher.", "Direct absorption that is under 1 per μm, but can still matter in a thick piece, begins at the least direct gap of 6.61 eV.", "Some polarisation reaches 1 per μm at 6.73 eV, and at 7.18 eV all of them do, a spread of 0.46 eV. By axis, it is first reached at 7.09 eV along a, 6.73 eV along b and 7.18 eV along c.", "Up to 14 eV, the mean ε₂, smoothed, has peaks of 3.0 at 10.1 eV and 3.1 at 11.3 eV.", "The remaining notes are on the crystal's structure and ground state.", "The crystal lies 45 meV per atom above another structure of this formula, a measured one (COD 2006166) in space group C2/c."]}, "run_times": {"this_property": ["HSE06 single point with band energies (20 atoms, 30 k-points, bands at 8 k-points): 38 s on 16 vCPUs (AMD EPYC).", "r²SCAN single point with independent-particle optics, 2 runs (20 atoms, 60 k-points): 29 s (1 k-point for the optics, 62 empty bands) and 5.5 min (85 empty bands) on 4 vCPUs (AMD EPYC).", "Together these used 34 vCPU-minutes."]}}